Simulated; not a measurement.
{"title": "Selective deposition: HfCl₄ [hafnium tetrachloride] on a layer of the inhibitor imidazole on bare W(110)", "layer": {"each_molecule_binds_by": "imidazole → C₃H₃N₂* + ½ H₂", "molecules_in_the_full_cell": 9, "molecules_per_nm2": 6.1, "note": "The layer is taken as given here, whether or not it would form and last at a process's temperature."}, "notation": "A star marks what is bound to the surface, and an inhibitor's group is written as its formula in square brackets.", "series": [{"series": "Selective deposition: HfCl₄ [hafnium tetrachloride] on a layer of imidazole on each surface", "what_changes": "the surface"}, {"series": "Selective deposition: each precursor on a layer of imidazole on bare W(110)", "what_changes": "the precursor"}, {"series": "Selective deposition: HfCl₄ [hafnium tetrachloride] on a layer of each inhibitor on bare W(110)", "what_changes": "the inhibitor"}], "method": {"slab": "The slab was cut from the bulk crystal, with 4 atomic layers. The lowest 2 are held at the bulk's places. Its pattern was then repeated in a wider cell. Learned potentials proposed the layer's packing. For this record DFT relaxed all but the 42 held atoms of the slab's 156 (W₈₄C₂₇H₂₇N₁₈), in a periodic cell of 12.94 by 12.94 Å at 118° (1.48 nm²) that is 30 Å high. Those atoms and that height are the full layer's.", "dft": "Plane-wave PAW DFT, with a cutoff of 510 eV (around which the plane waves fade out), a 2×2 mesh of k-points shifted from Γ by 0.5 and 0.5 of a step, Gaussian smearing of 0.2 eV and a dipole correction. Each gas is one molecule in a box, at the same cutoff. Structures were converged on r²SCAN+rVV10's own forces, to 0.05 eV/Å, or at worst 0.1, unless a doubt says otherwise, by our optimiser, in which a learned potential only chooses the next point. Each energy is then a single point with a search for lower electronic states, magnetic ones included. The values in optB88-vdW and rev-vdW-DF2 are such single points on r²SCAN+rVV10's structures, and not those methods' own minima or saddles.", "search": "The structures were proposed by the potential PET-MAD (PET-MAD-S 1.6, learned from r²SCAN without spin), with D3(BJ) added. For binding, the whole precursor was dropped on the layer from up to 32 starts, and the lowest were briefly annealed with the layer. A reaction's own start counts as bound too, unless the potential's way in to it has a hump that would hinder it. A lower start behind such a hump is noted, or listed as a reaction if it binds by over 1.8 eV. Each search's energies count from the lowest, in DFT, of a few forms of the layer alone, among them any lower one that it had itself made. These reactions were searched, unless a note says otherwise: the sort that is fastest on the clean face and up to two others, at the roomiest places that the layer leaves, and the likeliest of a few sorts of attack on the inhibitor. For each, the precursor was lowered into the layer from up to 32 starts, held with its bonds half made, and annealed. The lowest structures were climbed to saddles, or scanned along those bonds. Where the top was low, the precursor was also drawn back out by stages, to look for a higher point on its way in. DFT then converged the best path's top and its products, but didn't follow the path between them. A saddle has a negative curvature in DFT along the reacting bonds, and may have soft unstable motions besides. Where none was reached, the top is a structure that springs held, without the springs' energy, which can lie above or below the true saddle. Where the way in has a top too, the values are for the one whose free energy at 500 K is estimated to be higher, and each rate takes whichever is higher by its own method and temperature. A second learned potential also annealed some of the best structures, and its structure is used where DFT found that clearly lower. A lower pose or path, or another reaction altogether, may exist.", "states": "All of these are r²SCAN+rVV10's, unless a key names another method. An atom's number is its place in the cell, and a bonded neighbour is any atom within about 1.3 times the sum of the covalent radii, which at a saddle can be a mere contact. Energies count from the surface before the step, with any arriving gas far away. The dipole is the whole cell's, and is positive where its positive end is on top. The room above a site is the mean distance to the inhibitors' nearest heavy atom from points 1.5, 3 and 4.5 Å above it, each counted up to 6 Å. Positions are those of the precursor and the atoms that hold it, with the vacuum along +z.", "rates": "Rates are by transition-state theory, from each named method's energies on r²SCAN+rVV10's structures, with a value for each temperature. The spread is the range of the methods' logarithms. rev-vdW-DF2 and optB88-vdW are close kin, so their agreement shows little. Gases are ideal, with their translation, rigid rotation, symmetry number and spin. Vibrations from the clean face are r²SCAN+rVV10's harmonic ones for the same sort of state without the inhibitor, so they leave out any entropy that crowding takes. Estimated vibrations come from a rule of ours, which turns a gas's rigid motions into soft vibrations and is fitted to calculated ones, so their prefactors are only typical ones. On 919 calculated states, most of them outside that fit, it misses the free energy's thermal part by 12% on average (about 13-fold in a rate at 280 °C), and by far more with bulky ligands, so it's shifted to match a like calculated state where there is one. Every site is taken to cover 0.2 nm², to match the calculated one, to ignore its neighbours and to trap each molecule that strikes it while it's empty. Desorption follows from that by detailed balance. “At once” marks a constant over kT/h, about 10¹³ s⁻¹, where this theory fails and no spread is given. A reaction's rate is how fast an unreacted site is converted for good, if that were its only reaction. A product can fall back until its by-product leaves, or until a further step uses it up, which is assumed to take a second. Only the time that a site spends unreacted is counted, so a rate can exceed that step's. The rate includes the wait for a molecule, so it can't exceed the collisions, and methods that all reach that limit may still differ on the barrier. Tunnelling, other conformers and a weakly bound molecule's free gliding are left out, so the spread isn't the whole error. These are single steps on an ideal face, and not rates of growth."}, "known_errors": ["This method's transition states missed our check against measurements: r²SCAN+rVV10 put 18 of 19, mostly of small molecules on silicon and metals, lower against the gas than experiments do, and was off by 0.38 eV on average (76% of their mean size, or 3.7 decades in a rate at 250 °C), and rev-vdW-DF2 by 0.30 eV (59%). A second check judged r²SCAN+rVV10's mean errors by pass marks that we fixed beforehand. Its measurements are mostly of small molecules, and its desorptions mostly of weakly bound ones, near 200 K. The 55 free-energy barriers to desorption from metals were 22% off, mostly too high, which passes, but is no better than guessing one value for all (rev-vdW-DF2 was 30% off, mostly too low, and misses). Without Au and Ag r²SCAN+rVV10's error is 32%, which would miss. The 31 on bare oxides and graphite were 18% off, which passes (rev-vdW-DF2 was 29% off, and misses). The 20 prefactors of desorption were 1.5 decades off, mostly too high, which only just passes, but is no better than guessing one value for all. The 16 free-energy barriers to a first reaction on metals were 26% off, mostly too low, which misses (rev-vdW-DF2 was 26% off, mostly too low, and misses). The 14 free-energy barriers to a layer's decomposition on metals were 51% off, mostly too high, which misses, and is no better than guessing one value for all (rev-vdW-DF2 was 50% off, and misses). The worst was four times too high, in a perfect layer that left its fragments no free site, and 3 more layers gave no value. The 10 chances that a precursor reacts at a collision were 4.2 decades off, too high in 8, which misses, and is no better than guessing one value for all (rev-vdW-DF2 was 4.0 decades off, too high in 8, and misses). About half of those references are our estimates from the dose that saturates a face, whereas the calculation is for its best site. The 12 chances that H₂ or CH₄ reacts at a collision with a metal were 1.6 decades off, too high in 12, which passes (rev-vdW-DF2 was 1.0 decades off, too high in 10, and passes). The 43 full layers' densities were 27% off, which misses. On metals the outcome was right for 42 of 43 molecules that react on heating, and 18 of 27 that leave whole, which misses. Another 5 of its slowest cases hadn't ended. No rate was checked for a precursor of Mo, Ru or Hf, on a native oxide, or for any precursor on a layer.", "The layer is one packing in a small periodic cell, on an ideal slab, and a missing molecule repeats in every cell. A real layer has a range of gaps, and boundaries and dirt, and can spread aside to make room. A co-reactant can also change it, as by hydrolysing a silane's remaining ligands. So these numbers don't say whether a real film grows. No barrier in a layer has been checked against a measurement.", "Forty cases on layers were searched again, from another seed and with twice the effort. In r²SCAN+rVV10, 76 bound states moved by 0.06 eV on average (5% of the binding), and three were lower by 0.2 to 0.9 eV. 126 reactions' tops moved by 0.15 eV (13% of their mean distance from the gas's level): 12 were lower by 0.2 to 1.3 eV, and 14 higher by 0.2 to 1.0. So the fastest rate at 250 °C moved over a hundredfold on 17 of 75 faces. Both searches share their potentials and their rules for sites, and can miss the same path.", "Outside the rates, energies are electronic ones, extrapolated to no smearing, with no zero-point, thermal or entropy terms and no spin–orbit coupling. They hold for this slab and coverage, and the slab's size wasn't varied for this case.", "These are calculated steps on ideal slabs, and no forecast of whether or where a film grows, even where the methods agree. A rule that we built on such steps called 22 of 50 published cases of selective deposition rightly (44%), where always saying “no selectivity” gets 25."], "on_the_full_layer": {"the_layer_alone": {"room_above_the_roomiest_site_Å": 1.8, "work_function_eV": 1.79, "dipole_e_Å": 2.66}, "binding": {"value": {"quantity": "adsorption energy of the whole precursor, which is negative where it binds", "eV": {"r²SCAN+rVV10": -1.15, "optB88-vdW": -1.13, "rev-vdW-DF2": -0.91}, "agreement": "The slab's 3 methods with dispersion agree on the sign, and span 0.24 eV, or 21% of r²SCAN+rVV10's value."}, "held_by": "bonding of its Hf to an inhibitor's C and hydrogen bonding of its Cl to an inhibitor's H", "shortest_distances_Å": {"its Cl to an inhibitor's H": 2.52, "its Hf to an inhibitor's C": 2.33}, "height_of_its_Hf_above_the_undisturbed_layer's_highest_heavy_atom_Å": 1.6, "bader_charge_of_the_bound_molecule_e": -0.33}, "reactions": [{"sort": "scission of its Hf–Cl bond", "equation": "HfCl₄ → HfCl₃* + Cl*", "outcome": "DFT converged a saddle, which in the learned potential leads from the whole precursor to the products.", "doubts": ["Some of these results are doubtful; see the notes after them."], "values": [{"quantity": "energy of the saddle, from the layer and the gas apart", "eV": {"r²SCAN+rVV10": 0.39, "optB88-vdW": 0.63, "rev-vdW-DF2": 0.71}, "agreement": "The slab's 3 methods with dispersion agree on the sign, and span 0.32 eV, or 82% of r²SCAN+rVV10's value."}, {"quantity": "barrier, from the bound precursor to the saddle", "eV": {"r²SCAN+rVV10": 1.54, "optB88-vdW": 1.76, "rev-vdW-DF2": 1.62}, "agreement": "The slab's 3 methods with dispersion span 0.22 eV, or 14% of r²SCAN+rVV10's value."}, {"quantity": "that top less the same reaction's on the clean face, each from its own reactants apart, in its own cell and at its own best site, which needn't be the same one", "eV": {"r²SCAN+rVV10": 3.41, "optB88-vdW": 3.08, "rev-vdW-DF2": 3.33}, "agreement": "The slab's 3 methods with dispersion agree on the sign, and span 0.33 eV, or 10% of r²SCAN+rVV10's value."}, {"quantity": "reaction energy with all the products on the surface, from the layer and the gas apart", "eV": {"r²SCAN+rVV10": 0.35, "optB88-vdW": 0.59, "rev-vdW-DF2": 0.65}, "agreement": "The slab's 3 methods with dispersion agree on the sign, and span 0.30 eV, or 86% of r²SCAN+rVV10's value."}], "states": [{"state": "the reaction's top", "energy_eV": 0.39, "lengths_Å": {"Hf157–Cl161": 3.37, "Cl161–W69": 2.81}, "height_of_its_Hf_above_the_undisturbed_layer's_highest_heavy_atom_Å": 1.1, "bonded_neighbours_Å": {"W69": "N113 2.23, 10 W at 2.67 to 3.27, Cl161 2.81", "Hf157": "C86 2.30, C126 2.43, Cl159 2.33, Cl160 2.40, Cl158 2.42", "Cl161": "W74 2.46, W69 2.81"}, "bader_charges_e": {"W69": 0.34, "Hf157": 2.34, "Cl161": -0.67}, "work_function_eV": 3.15, "dipole_e_Å": 1.55}, {"state": "the products on the surface", "energy_eV": 0.35, "lengths_Å": {"Hf157–Cl161": 3.79, "Cl161–W69": 2.58}, "height_of_its_Hf_above_the_undisturbed_layer's_highest_heavy_atom_Å": 1.3, "bonded_neighbours_Å": {"W69": "N113 2.24, Cl161 2.58, 10 W at 2.66 to 3.27", "Hf157": "C86 2.30, C126 2.42, Cl159 2.34, Cl160 2.39, Cl158 2.40", "Cl161": "W74 2.42, W69 2.58"}, "bader_charges_e": {"W69": 0.39, "Hf157": 2.31, "Cl161": -0.65}, "work_function_eV": 3.1, "dipole_e_Å": 1.59}], "notes_on_the_results": {"doubts": ["The search moved inhibitors by up to 1.8 Å across the face, and the energies include that. No barrier to those moves was calculated, so the layer may block more than this shows."]}}, {"sort": "an attack at the inhibitor's own N–H", "equation": "[C₃H₂N₂]H* + HfCl₄ → [C₃H₂N₂]HfCl₃* + HCl", "outcome": "DFT converged a saddle, which in the learned potential leads from the whole precursor to the products. On the way in between the inhibitors, the potential found no hump that lay above both its own top of the reaction and a level 1.1 eV under the gas.", "values": [{"quantity": "energy of the saddle, from the layer and the gas apart", "eV": {"r²SCAN+rVV10": 0.84, "optB88-vdW": 1.17, "rev-vdW-DF2": 1.2}, "agreement": "The slab's 3 methods with dispersion agree on the sign, and span 0.36 eV, or 43% of r²SCAN+rVV10's value."}, {"quantity": "barrier, from the bound precursor to the saddle", "eV": {"r²SCAN+rVV10": 1.99, "optB88-vdW": 2.3, "rev-vdW-DF2": 2.11}, "agreement": "The slab's 3 methods with dispersion span 0.31 eV, or 16% of r²SCAN+rVV10's value."}, {"quantity": "reaction energy with all the products on the surface, from the layer and the gas apart", "eV": {"r²SCAN+rVV10": 0.63, "optB88-vdW": 0.95, "rev-vdW-DF2": 0.98}, "agreement": "The slab's 3 methods with dispersion agree on the sign, and span 0.35 eV, or 56% of r²SCAN+rVV10's value."}, {"quantity": "reaction energy with its last product in the gas, from the layer and the gas apart", "eV": {"r²SCAN+rVV10": 0.95, "optB88-vdW": 1.26, "rev-vdW-DF2": 1.22}, "agreement": "The slab's 3 methods with dispersion agree on the sign, and span 0.31 eV, or 33% of r²SCAN+rVV10's value."}], "states": [{"state": "the reaction's top", "energy_eV": 0.84, "lengths_Å": {"H108–Cl158": 1.32, "Hf157–N103": 2.12, "N103–H108": 2.17, "Hf157–Cl158": 2.93}, "height_of_its_Hf_above_the_undisturbed_layer's_highest_heavy_atom_Å": 1.0, "bonded_neighbours_Å": {"N103": "C104 1.41, C102 1.51, Hf157 2.12", "H108": "Cl158 1.32", "Hf157": "N103 2.12, C102 2.17, Cl161 2.37, Cl160 2.38, Cl159 2.45, Cl158 2.93", "Cl158": "H108 1.32, Hf157 2.93"}, "bader_charges_e": {"N103": -1.24, "H108": 0.36, "Hf157": 2.35, "Cl158": -0.38}, "work_function_eV": 3.35, "dipole_e_Å": 1.39}, {"state": "the products on the surface", "energy_eV": 0.63, "lengths_Å": {"H108–Cl158": 1.32, "Hf157–N103": 2.07, "N103–H108": 3.24, "Hf157–Cl158": 2.91}, "height_of_its_Hf_above_the_undisturbed_layer's_highest_heavy_atom_Å": 0.9, "bonded_neighbours_Å": {"N103": "C104 1.40, C102 1.50, Hf157 2.07", "H108": "Cl158 1.32", "Hf157": "N103 2.07, C102 2.19, Cl161 2.39, Cl160 2.40, Cl159 2.45, Cl158 2.91", "Cl158": "H108 1.32, Hf157 2.91"}, "bader_charges_e": {"N103": -1.25, "H108": 0.34, "Hf157": 2.35, "Cl158": -0.39}, "work_function_eV": 3.36, "dipole_e_Å": 1.38}, {"state": "the surface without what leaves", "energy_eV": 0.95, "lengths_Å": {"Hf157–N103": 2.05}, "height_of_its_Hf_above_the_undisturbed_layer's_highest_heavy_atom_Å": 0.8, "bonded_neighbours_Å": {"N103": "C104 1.40, C102 1.50, Hf157 2.05", "Hf157": "N103 2.05, C102 2.18, Cl160 2.37, Cl161 2.38, Cl159 2.41"}, "bader_charges_e": {"N103": -1.23, "Hf157": 2.33}, "work_function_eV": 3.21, "dipole_e_Å": 1.51}], "positions_Å": {"the reaction's top": "C102 1.81 12.01 16.03; N103 1.94 10.52 15.84; C104 1.41 10.29 14.56; H108 3.50 9.51 16.97; Hf157 1.39 10.91 17.86; Cl158 4.04 9.71 18.15; Cl159 0.98 8.59 18.53; Cl160 2.40 12.45 19.37; Cl161 -0.89 11.50 18.06"}}], "rates": {"celsius": [150, 250, 350], "gas_pressure_Pa": 10, "log10_collisions_with_a_site_per_second": [4.2, 4.1, 4.1], "the_whole_molecule": {"vibrations": "estimated", "entropy_of_adsorption_J_per_mol_K_at_250_C_and_1_bar": -200, "desorption": {"log10_prefactor_per_second_at_250_C": 18.3, "arrhenius_activation_energy_eV_at_250_C": {"r²SCAN+rVV10": 1.09, "rev-vdW-DF2": 0.85, "optB88-vdW": 1.06}, "log10_rate_constant_per_second": {"r²SCAN+rVV10": [5.3, 7.8, 9.5], "rev-vdW-DF2": [8.2, 10.1, 11.4], "optB88-vdW": [5.6, 8.1, 9.7], "spread": [2.9, 2.3, 1.9]}}, "log10_share_of_sites_taken_if_it_did_not_react": {"r²SCAN+rVV10": [-1.2, -3.7, -5.4], "rev-vdW-DF2": [-4.0, -6.0, -7.3], "optB88-vdW": [-1.5, -3.9, -5.6], "spread": [2.8, 2.3, 1.9]}}, "reactions": [{"equation": "HfCl₄ → HfCl₃* + Cl*", "note": "By r²SCAN+rVV10 at 150 °C its product mostly falls back, so its rate rests on the assumed further step, and would be higher if that is quicker.", "vibrations": "from the clean face and estimated", "over_its_transition_state_from_the_bound_molecule": {"log10_prefactor_per_second_at_250_C": 13.1, "log10_rate_constant_per_second": {"r²SCAN+rVV10": [-5.8, -2.2, 0.3], "rev-vdW-DF2": [-6.8, -3.0, -0.4], "optB88-vdW": [-8.4, -4.3, -1.5], "spread": [2.6, 2.1, 1.8]}}, "log10_rate_per_site_per_second_if_it_were_the_only_reaction": {"r²SCAN+rVV10": [-19.1, -18.1, -17.4], "rev-vdW-DF2": [-22.7, -21.0, -19.8], "optB88-vdW": [-21.9, -20.4, -19.3], "spread": [3.6, 2.9, 2.4]}}, {"equation": "[C₃H₂N₂]H* + HfCl₄ → [C₃H₂N₂]HfCl₃* + HCl, where the inhibitor's group is in square brackets", "vibrations": "estimated", "over_its_transition_state_from_the_bound_molecule": {"log10_prefactor_per_second_at_250_C": 13.1, "arrhenius_activation_energy_eV_at_250_C": {"r²SCAN+rVV10": 1.98, "rev-vdW-DF2": 2.1, "optB88-vdW": 2.29}, "log10_rate_constant_per_second": {"r²SCAN+rVV10": [-10.5, -6.0, -2.9], "rev-vdW-DF2": [-11.9, -7.1, -3.9], "optB88-vdW": [-14.2, -9.0, -5.4], "spread": [3.7, 3.0, 2.5]}}, "log10_reverse_rate_constant_per_second": {"r²SCAN+rVV10": [10.1, 10.7, 11.1], "rev-vdW-DF2": [10.1, 10.7, 11.1], "optB88-vdW": [10.1, 10.6, 11.0], "spread": [0.0, 0.1, 0.1]}, "desorption_of_its_by_product": "at once", "log10_chance_that_a_colliding_molecule_reacts_before_it_leaves": {"r²SCAN+rVV10": [-15.8, -13.8, -12.4], "rev-vdW-DF2": [-20.1, -17.3, -15.3], "optB88-vdW": [-19.8, -17.0, -15.1], "spread": [4.3, 3.5, 2.9]}, "log10_rate_per_site_per_second_if_it_were_the_only_reaction": {"r²SCAN+rVV10": [-11.7, -9.7, -8.3], "rev-vdW-DF2": [-15.9, -13.1, -11.2], "optB88-vdW": [-15.6, -12.9, -11.0], "spread": [4.2, 3.4, 2.9]}}]}}, "on_the_layer_with_one_molecule_missing": {"the_layer_alone": {"room_above_the_roomiest_site_Å": 2.7, "work_function_eV": 1.88, "dipole_e_Å": 2.59}, "binding": {"doubts": ["Some of these results are doubtful; see the notes after them."], "value": {"quantity": "adsorption energy of the whole precursor, which is negative where it binds", "eV": {"r²SCAN+rVV10": -1.46, "optB88-vdW": -1.27, "rev-vdW-DF2": -1.11}, "agreement": "The slab's 3 methods with dispersion agree on the sign, and span 0.35 eV, or 24% of r²SCAN+rVV10's value."}, "held_by": "bonding of its Hf to an inhibitor's C, bonding of its Hf to an inhibitor's N and hydrogen bonding of its Cl to an inhibitor's H", "shortest_distances_Å": {"its Cl to an inhibitor's H": 2.5, "its Hf to an inhibitor's N": 2.42, "its Hf to an inhibitor's C": 2.43}, "height_of_its_Hf_above_the_undisturbed_layer's_highest_heavy_atom_Å": 0.4, "bader_charge_of_the_bound_molecule_e": -0.29, "notes_on_the_results": {"doubts": ["The search moved inhibitors by up to 1.6 Å across the face, and the energies include that. No barrier to those moves was calculated, so the layer may block more than this shows."]}}, "reactions": [{"sort": "scission of its Hf–Cl bond", "equation": "HfCl₄ → HfCl₃* + Cl*", "outcome": "DFT converged a saddle.", "doubts": ["Some of these results are doubtful; see the notes after them."], "values": [{"quantity": "energy of the saddle, from the layer and the gas apart", "eV": {"r²SCAN+rVV10": -1.3, "optB88-vdW": -0.99, "rev-vdW-DF2": -0.92}, "agreement": "The slab's 3 methods with dispersion agree on the sign, and span 0.38 eV, or 29% of r²SCAN+rVV10's value."}, {"quantity": "barrier, from the bound precursor to the saddle", "eV": {"r²SCAN+rVV10": 0.16, "optB88-vdW": 0.28, "rev-vdW-DF2": 0.18}, "agreement": "The slab's 3 methods with dispersion span 0.12 eV, or 75% of r²SCAN+rVV10's value."}, {"quantity": "that top less the same reaction's on the clean face, each from its own reactants apart, in its own cell and at its own best site, which needn't be the same one", "eV": {"r²SCAN+rVV10": 1.72, "optB88-vdW": 1.45, "rev-vdW-DF2": 1.7}, "agreement": "The slab's 3 methods with dispersion agree on the sign, and span 0.27 eV, or 16% of r²SCAN+rVV10's value."}, {"quantity": "reaction energy with all the products on the surface, from the layer and the gas apart", "eV": {"r²SCAN+rVV10": -1.62, "optB88-vdW": -1.24, "rev-vdW-DF2": -1.22}, "agreement": "The slab's 3 methods with dispersion agree on the sign, and span 0.40 eV, or 25% of r²SCAN+rVV10's value."}], "states": [{"state": "the reaction's top", "energy_eV": -1.3, "lengths_Å": {"Hf149–Cl153": 3.05, "Cl153–W65": 2.63}, "height_of_its_Hf_above_the_undisturbed_layer's_highest_heavy_atom_Å": 0.3, "bonded_neighbours_Å": {"W65": "Cl153 2.63, 10 W at 2.63 to 3.15", "Hf149": "C86 2.17, C85 2.35, N87 2.30, Cl152 2.39, Cl150 2.40, Cl151 2.53, Cl153 3.05", "Cl153": "W70 2.59, W65 2.63, W71 2.96, Hf149 3.05"}, "bader_charges_e": {"W65": 0.13, "Hf149": 2.3, "Cl153": -0.68}, "work_function_eV": 3.84, "dipole_e_Å": 0.99}, {"state": "the products on the surface", "energy_eV": -1.62, "lengths_Å": {"Hf149–Cl153": 4.28, "Cl153–W65": 2.45}, "height_of_its_Hf_above_the_undisturbed_layer's_highest_heavy_atom_Å": 0.7, "bonded_neighbours_Å": {"W65": "Cl153 2.45, 10 W at 2.62 to 3.16", "Hf149": "C86 2.14, C85 2.35, N87 2.33, Cl152 2.36, Cl150 2.39, Cl151 2.42", "Cl153": "W65 2.45, W70 2.60, W71 2.61"}, "bader_charges_e": {"W65": 0.17, "Hf149": 2.32, "Cl153": -0.63}, "work_function_eV": 3.49, "dipole_e_Å": 1.27}], "positions_Å": {"the reaction's top": "W65 2.08 6.56 12.60; W70 4.55 7.73 12.72; W71 1.92 9.31 12.69; C85 6.52 7.87 15.60; C86 6.74 6.61 16.32; N87 5.67 5.87 15.63; Hf149 4.90 7.34 17.22; Cl150 4.79 5.34 18.55; Cl151 2.62 8.10 18.00; Cl152 6.05 8.90 18.62; Cl153 3.04 7.58 14.82"}, "notes_on_the_results": {"doubts": ["Its saddle wasn't followed down to the reactants and the products.", "The search moved inhibitors by up to 1.6 Å across the face, and the energies include that. No barrier to those moves was calculated, so the layer may block more than this shows."]}}], "not_searched": ["No further reaction was searched, since in the learned potential the precursor reacts freely with the face itself."], "rates": {"celsius": [150, 250, 350], "gas_pressure_Pa": 10, "log10_collisions_with_a_site_per_second": [4.2, 4.1, 4.1], "the_whole_molecule": {"vibrations": "estimated", "entropy_of_adsorption_J_per_mol_K_at_250_C_and_1_bar": -200, "desorption": {"log10_prefactor_per_second_at_250_C": 18.3, "arrhenius_activation_energy_eV_at_250_C": {"r²SCAN+rVV10": 1.4, "rev-vdW-DF2": 1.05, "optB88-vdW": 1.21}, "log10_rate_constant_per_second": {"r²SCAN+rVV10": [1.6, 4.8, 7.0], "rev-vdW-DF2": [5.8, 8.2, 9.8], "optB88-vdW": [3.8, 6.6, 8.5], "spread": [4.2, 3.4, 2.8]}}, "log10_share_of_sites_taken_if_it_did_not_react": {"r²SCAN+rVV10": [0.0, -0.8, -2.9], "rev-vdW-DF2": [-1.7, -4.1, -5.8], "optB88-vdW": [-0.2, -2.5, -4.4], "spread": [1.7, 3.3, 2.9]}}, "reactions": [{"equation": "HfCl₄ → HfCl₃* + Cl*", "note": "By r²SCAN+rVV10 at 150 °C its product mostly falls back, so its rate rests on the assumed further step, and would be higher if that is quicker, as when its parts move apart on the metal or one of them desorbs.", "vibrations": "from the clean face and estimated", "over_its_transition_state_from_the_bound_molecule": {"log10_prefactor_per_second_at_250_C": 13.1, "arrhenius_activation_energy_eV_at_250_C": {"r²SCAN+rVV10": 0.21, "rev-vdW-DF2": 0.23, "optB88-vdW": 0.32}, "log10_rate_constant_per_second": {"r²SCAN+rVV10": [10.6, 11.1, 11.4], "rev-vdW-DF2": [10.4, 10.9, 11.3], "optB88-vdW": [9.3, 10.0, 10.5], "spread": [1.3, 1.1, 0.9]}}, "log10_reverse_rate_constant_per_second": {"r²SCAN+rVV10": [8.8, 9.5, 10.0], "rev-vdW-DF2": [9.1, 9.8, 10.2], "optB88-vdW": [9.6, 10.2, 10.6], "spread": [0.8, 0.7, 0.6]}, "log10_rate_of_first_reaching_its_product_per_site_per_second": {"r²SCAN+rVV10": [4.2, 4.1, 4.1], "rev-vdW-DF2": [4.2, 4.1, 4.1], "optB88-vdW": [4.2, 4.1, 4.1], "spread": [0.0, 0.0, 0.0]}, "log10_rate_per_site_per_second": {"r²SCAN+rVV10": [1.9, 0.8, -1.4], "rev-vdW-DF2": [-0.4, -3.0, -4.8], "optB88-vdW": [-0.6, -2.7, -4.5], "spread": [2.5, 3.8, 3.4]}}]}}, "run_times": ["annealing of the layer with the learned potential PET-MAD and D3(BJ), 2 runs (148 to 156 atoms): 516 to 517 s each on 16 vCPUs (AMD EPYC, Intel Xeon).", "search for the precursor's poses on the layer with the learned potential PET-MAD and D3(BJ), 2 runs (153 to 161 atoms): 617 to 716 s each on 16 vCPUs (AMD EPYC).", "search for the precursor's reaction in the layer with the learned potential PET-MAD and D3(BJ), 3 runs (153 to 161 atoms): 2,456 to 3,108 s each on 16 vCPUs (AMD EPYC, Intel Xeon).", "r²SCAN+rVV10 relaxation of a molecule in the DFT code, with the learned potential PET-MAD choosing the steps, 2 runs (2 to 5 atoms): 12 to 25 s each on 8 vCPUs (AMD EPYC).", "r²SCAN+rVV10 single point of a molecule in the DFT code, with a search for lower electronic states, 2 runs (2 to 5 atoms): 12 to 30 s each on 8 vCPUs (AMD EPYC).", "r²SCAN+rVV10 relaxation, with the learned potential PET-MAD choosing the steps, 12 runs (148 to 161 atoms): 66 to 1,514 s each on 16 vCPUs (AMD EPYC, Intel Xeon).", "anneals by molecular dynamics, and relaxations with a learned potential, and not DFT, 7 runs (153 to 161 atoms): 85 to 179 s each on one shared H100.", "r²SCAN+rVV10 single point, with a search for lower electronic states, 11 runs (148 to 161 atoms): 968 to 7,367 s each on 16 vCPUs (AMD EPYC, Intel Xeon).", "r²SCAN+rVV10 search for a saddle in the DFT code, with the learned potential PET-MAD choosing the steps, 4 runs (153 to 161 atoms): 418 to 1,352 s each on 16 vCPUs (AMD EPYC).", "rev-vdW-DF2 single point, with a search for lower electronic states, 11 runs (148 to 161 atoms): 413 to 4,397 s each on 16 vCPUs (AMD EPYC, Intel Xeon).", "optB88-vdW single point, with a search for lower electronic states, 11 runs (148 to 161 atoms): 558 to 2,296 s each on 16 vCPUs (AMD EPYC, Intel Xeon).", "rev-vdW-DF2 single point of a molecule in the DFT code, with a search for lower electronic states, 2 runs (2 to 5 atoms): 10 to 24 s each on 8 vCPUs (AMD EPYC).", "optB88-vdW single point of a molecule in the DFT code, with a search for lower electronic states, 2 runs (2 to 5 atoms): 10 to 24 s each on 8 vCPUs (AMD EPYC)."]}